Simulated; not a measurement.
{"formula": "RbTi2(PO4)3", "space_group": "R-3c", "property": "relaxed structure and ground state", "method": {"name": "PBE0", "program": "dft", "in_general": "The crystal is relaxed with density functional theory in a plane-wave PAW code, using PBE0, a hybrid functional with a quarter of exact exchange, with spin. DFT starts from a learned potential's guess (PET-MAD or PET-OMat) where that lies near the starting structure, and from the starting structure too where the guess goes far. A few collinear magnetic orders are tried wherever a moment survives, and the relaxation keeps the starting symmetry unless such an order lowers it. All this is at 0 K, for perfectly ordered crystals, without zero-point energy, spin–orbit coupling, a Hubbard U or long-range dispersion forces. Here r²SCAN relaxes each crystal first and searches its magnetic orders. PBE0 then relaxes it again on a coarser k-mesh, and its energy is corrected to the usual mesh by the change that r²SCAN shows between the two. In HSE06, where we tested it, that leaves an error of about 2 meV per atom in an insulator, and up to 20 in a metal. Where both functionals give a crystal no moments and a gap of over 0.15 eV, and r²SCAN shows that the coarser mesh displaces its structure, that is corrected in the same way."}, "structure": {"cell": {"a": 8.337, "c": 23.543}, "sites": [["Rb", "6b", 0, 0, 0], ["Ti", "12c", 0, 0, 0.1511], ["P", "18e", 0.2803, 0, 0.25], ["O", "36f", 0.0307, 0.2003, 0.8984], ["O", "36f", 0.0625, 0.2107, 0.1992]], "relaxed_in": "PBE0", "starting_structure": "a measured one from the Crystallography Open Database", "before_relaxation": {"space_group": "R-3c", "cell": {"a": 8.29, "c": 23.53}, "sites": [["Rb", "6b", 0, 0, 0], ["Ti", "12c", 0, 0, 0.1514], ["P", "18e", 0.2804, 0, 0.25], ["O", "36f", 0.0304, 0.2008, 0.8982], ["O", "36f", 0.0657, 0.2126, 0.1993]]}}, "values": {"volume_Å3_per_atom": 13.12, "density_g_per_cm3": 3.28, "band_gap_eV": 5.24, "least_direct_gap_eV": 5.27, "magnetic_order": "none"}, "measured": ["Measured at 295 K: a = 8.290 Å and c = 23.530 Å (Duhlev, Acta Crystallographica C, 1994; COD 2010095). The relaxed volume is 1.2% larger. In the measured cell, the relaxed fractional coordinates put every atom within 0.03 Å of its measured place."], "notes_on_the_results": {"notes": ["Relaxed RbTi₂(PO₄)₃: space group R-3c, 36 atoms in the primitive cell, 13.12 Å³ per atom, 3.28 g/cm³", "Neighbours: Rb has 12 O (6 at 2.86 and 6 at 3.40 Å) [6 more O at 4.02 Å]. Ti has 6 O (3 at 1.93 and 3 at 1.95 Å) [TiO₆ octahedron, angles 87 to 97°]. P has 4 O at 1.53 Å. O1 has 1 P at 1.53 Å, 1 Ti at 1.95 Å (P–O–Ti 159°) and 1 Rb at 2.86 Å. O2 has 1 P at 1.53 Å, 1 Ti at 1.93 Å (P–O–Ti 145°) and 1 Rb at 3.40 Å. The shortest Rb–Ti distance is 3.56 Å and Rb–P 3.61 Å.", "Formation energy: −2.709 eV per atom, from bcc Rb (space group Im-3m), ω-Ti (space group P6/mmm; PBE0 puts this form 12 meV per atom lower than hcp Ti), black P (space group Cmce; measured enthalpies usually start from red P or else from white P, which lies higher) and O₂ molecules.", "Magnetism: no moments.", "r²SCAN had relaxed the crystal to 13.18 Å³ per atom.", "Band gap (PBE0): 5.24 eV, indirect, from Γ to a point near k = (0, 0, 0.9). At their nearest, the two edges' k-points lie 0.24 Å⁻¹ apart. The least direct gap is 5.27 eV, at a point near k = (0, 0, 0.62). On this structure r²SCAN's gap is 3.19 eV, and its least direct gap is 3.22 eV. Here k is in the reciprocal axes of the conventional cell."]}, "run_times": {"this_calculation": ["The learned potential PET-MAD, first guess at the structure, which DFT may not use (36 atoms): 12 s on 4 vCPUs (Intel Xeon).", "r²SCAN single point, 2 runs (36 atoms): 16 s (2×2×2 k-mesh) and 21 s (25 k-points, spin-polarised) on 4 vCPUs (AMD EPYC).", "r²SCAN single point, 2 runs (36 atoms, 108 k-points): 9 s each on 16 vCPUs (AMD EPYC).", "r²SCAN relaxation (36 atoms, 25 k-points, 6 steps): 12 s on 16 vCPUs (AMD EPYC).", "PBE0 relaxation (36 atoms, 2×2×2 k-mesh, 7 steps): 49 s on 16 vCPUs (AMD EPYC).", "r²SCAN single point with band energies, 2 runs (36 atoms, 25 k-points): 9 s (bands at 36 k-points) and 20 s (bands at 28 k-points) on 16 vCPUs (AMD EPYC).", "r²SCAN single point with band energies (36 atoms, 25 k-points, bands at 7 k-points): 14 s on 4 vCPUs (AMD EPYC).", "PBE0 single point with band energies (36 atoms, 16 k-points, bands at 3 k-points): 32 s on 16 vCPUs (AMD EPYC).", "Together these used 42 vCPU-minutes."]}}